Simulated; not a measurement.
{"formula": "Zr3NbO", "space_group": "Pm-3m", "property": "phonon-limited electrical resistivity", "method": {"name": "An attempt at harmonic phonons and their coupling to the electrons by linear response in r²SCAN, without spin–orbit coupling", "program": "dft", "known_error": "In our tests, several metals that have been made had an imaginary phonon in PBEsol, and of the 48 that didn't, three had one in r²SCAN."}, "values": {"resistivity_300K_microohm_cm": null}, "structure": {"cell": {"a": 4.487}, "sites": [["Zr", "3c", 0, 0.5, 0.5], ["Nb", "1a", 0, 0, 0], ["O", "1b", 0.5, 0.5, 0.5]], "relaxed_in": "r²SCAN", "starting_structure": "a calculated one from the Alexandria database"}, "ground_state": {"method": "r²SCAN", "program": "dft", "energy_above_hull_meV_per_atom": 96, "magnetic_order": "none"}, "notes_on_the_results": {"notes": ["No value is given. In r²SCAN it has an imaginary harmonic phonon, of 7.5i meV at q = (0.5, 0.5, 0) in the reciprocal axes of the cell that is given. The crystal may distort, or be held by its atoms' own motion, or the functional may be wrong. In that phonon, Zr has 100% of the atoms' mean square displacement. Of the mean square motion between Zr and its nearest neighbours (O), nearly all is across the bonds. There were 2 runs, in which the phonons' mesh, the k-points and the Fermi surface's mesh stood for supercells of the following widths. At 13, 40 and 99 Å, some phonons came out imaginary between the calculated wavevectors. At 16, 47 and 109 Å, a calculated phonon was imaginary, at 7.5i meV."]}, "run_times": {"this_property": ["r²SCAN single point, 2 runs (5 atoms): 5 s (5×5×5 k-mesh) and 10 s (11×11×11 k-mesh) on 4 vCPUs (Intel Xeon).", "r²SCAN relaxation (5 atoms, 500 k-points, 2 steps): 7 s on 4 vCPUs (Intel Xeon).", "r²SCAN DFPT electron–phonon coupling with its ground state, Boltzmann resistivity and Eliashberg equations, completed despite an imaginary phonon (5 atoms, 9×9×9 k-mesh, 3×3×3 q-mesh, 22×22×22 fine k- and q-mesh): 6.4 min on 16 vCPUs (Intel Xeon).", "r²SCAN DFPT electron–phonon coupling with its ground state, Boltzmann resistivity and Eliashberg equations, stopped early after an imaginary phonon (5 atoms, 864 k-points, 32-point q-mesh): 2.2 min on 16 vCPUs (Intel Xeon).", "Together these used 2.3 vCPU-hours."]}}